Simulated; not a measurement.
{"formula": "Ge5Si11", "space_group": "Cm", "property": "surface energy and band edges", "of": {"face": "(0 0 1)", "terminations": ["Ge, with Ge at 0.55 Å and Ge at 0.72 Å beneath it as cut", "Si, with Si at 0.60 Å, Ge at 0.79 Å, Si at 1.33 Å, Si at 1.54 Å, Si at 2.14 Å, Si at 2.31 Å, Si at 2.85 Å and Si at 3.01 Å beneath it as cut"]}, "method": {"name": "r²SCAN on a slab, with HSE06 for the band edges that are marked so", "program": "dft", "known_error": "In our tests on ten faces, ionisation energies were on average 0.4 eV off in HSE06 and 0.8 in r²SCAN, and up to 1.1 and 1.7 too low (MgO), and seven faces' affinities 0.3 and 0.4 eV off on average, and up to 0.9 and 1.2; the surface energy is untested."}, "notes": ["The band edges are the crystal's own, and leave out the face's states in the gap, which either side may hold.", "The cut breaks 7.4 Ge–Si (2.39 to 2.40 Å), 3.7 Ge–Ge (2.44 to 2.45 Å) and 1.8 Si–Si (2.36 Å) bonds per nm², for the two new faces together.", "The slab's two sides differ, so its energy and stress are their means, and any pair of numbers is in the order of the terminations.", "The slab is bare and stoichiometric. A learned potential (PET-OMat) chose its cut and starting positions, from which r²SCAN relaxed it, with its middle held. A reconstruction may have been missed."], "caution": "Some of these results are doubtful; see the notes after them.", "structure": {"cell": {"a": 27.809, "b": 3.895, "c": 13.492, "beta": 113.83}, "sites": [["Ge", "2a", 0, 0, 0], ["Ge", "2a", 0.028, 0, 0.3565], ["Ge", "2a", 0.1241, 0, 0.4375], ["Ge", "2a", 0.4036, 0, 0.1725], ["Ge", "2a", 0.528, 0, 0.6073], ["Ge", "2a", 0.6534, 0, 0.0443], ["Ge", "2a", 0.7478, 0, 0.6263], ["Ge", "2a", 0.7795, 0, 0.4808], ["Ge", "2a", 0.8702, 0, 0.0582], ["Ge", "2a", 0.9038, 0, 0.9169], ["Si", "2a", 0.0295, 0, 0.8557], ["Si", "2a", 0.1222, 0, 0.9321], ["Si", "2a", 0.1537, 0, 0.7935], ["Si", "2a", 0.1549, 0, 0.2944], ["Si", "2a", 0.2475, 0, 0.3697], ["Si", "2a", 0.2467, 0, 0.8731], ["Si", "2a", 0.279, 0, 0.2312], ["Si", "2a", 0.2797, 0, 0.7366], ["Si", "2a", 0.372, 0, 0.3137], ["Si", "2a", 0.3721, 0, 0.8071], ["Si", "2a", 0.4039, 0, 0.6694], ["Si", "2a", 0.497, 0, 0.7498], ["Si", "2a", 0.4976, 0, 0.2463], ["Si", "2a", 0.5304, 0, 0.1109], ["Si", "2a", 0.623, 0, 0.1881], ["Si", "2a", 0.6228, 0, 0.6863], ["Si", "2a", 0.6539, 0, 0.5482], ["Si", "2a", 0.7482, 0, 0.1236], ["Si", "2a", 0.7762, 0, 0.9805], ["Si", "2a", 0.8741, 0, 0.5619], ["Si", "2a", 0.9033, 0, 0.4206], ["Si", "2a", 0.9959, 0, 0.4966]], "relaxed_in": "r²SCAN", "starting_structure": "a calculated one from the Open Quantum Materials Database", "slab": {"atoms": 128, "thickness_A": 24.7, "surface_cell": {"a": 7.79, "b": 14.04, "gamma": 82.0}}}, "values": {"mean_surface_energy_J_per_m2": 1.39, "ionisation_energy_eV": [4.59, 4.83], "electron_affinity_eV": [3.88, 4.11], "ionisation_energy_hse06_eV": [4.74, 5.02], "electron_affinity_hse06_eV": [3.69, 3.97], "empty_surface_states_below_conduction_bottom_eV": 0.57, "mean_tensile_surface_stress_averaged_over_directions_N_per_m": 1.1, "outer_atoms_move_out_from_slab_middle_A": [{"Ge": -0.53}, {"Si": -0.85}]}, "ground_state": {"method": "r²SCAN", "program": "dft", "energy_above_hull_meV_per_atom": 7, "magnetic_order": "none"}, "notes_on_the_results": {"notes": ["Relaxing forms new Si–Si bonds of 2.37 Å in place of severed ones, and doubles the face's cell.", "It moves Si atoms by up to 1.4 Å, so the values are of a face that has rearranged, and may no longer end as it was cut.", "Another cut of this face gives 1.39 J/m², as the mean of its two sides.", "Another cut of this face gives 1.38 J/m², as the mean of its two sides.", "The remaining notes are on the crystal's structure and ground state.", "At its size, the gap in r²SCAN is typically 20 to 40% too narrow, by our tests, and can be under half the real one."]}, "run_times": {"this_property": ["The learned potential PET-OMat, first guess at the structure, which DFT may not use (32 atoms): 10 s on 4 vCPUs (Intel Xeon).", "The learned potential PET-OMat, screening and relaxations of candidate slabs, 4 runs: from 53 s (at most 128 atoms, 1 face) to 8.1 min (at most 128 atoms, 14 faces) on 16 vCPUs, summing to 13 min.", "r²SCAN single point, 35 runs: from 10 s (32 atoms, 12 k-points, cell with vacuum) to 10 min (128 atoms, 28 k-points, cell with vacuum) on 16 vCPUs, summing to 85 min.", "r²SCAN single point (32 atoms, 10 k-points, cell with vacuum): 36 s on 4 vCPUs (Intel Xeon).", "r²SCAN relaxation in a fixed cell, 14 runs (cell with vacuum): from 41 s (32 atoms, 12 k-points, 18 steps) to 11 min (192 atoms, 9 k-points, 7 steps) on 16 vCPUs, summing to 47 min.", "r²SCAN single point with band energies, 7 runs: from 15 s (32 atoms, 40 k-points, bands at 1 k-point) to 5.7 min (128 atoms, 8 k-points, bands at 17 k-points, cell with vacuum) on 16 vCPUs, summing to 17 min.", "HSE06 single point with band energies (32 atoms, 20 k-points, bands at 3 k-points): 80 s on 32 vCPUs (Intel Xeon).", "HSE06 single point, 6 runs (cell with vacuum): from 2.1 min (32 atoms, 10 k-points) to 21 min (128 atoms, 4 k-points) on 16 vCPUs, summing to 34 min.", "Together these used 53 vCPU-hours.", "These runs were for 6 cuts of its faces together."]}}